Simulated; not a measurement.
{"material": "amorphous Si₁₃Ge₁₀Sb₁₀Te₃₄.₈S₃₂.₂", "family": "chalcogenide glasses", "design": {"Ge": 10, "As": 0, "Sb": 10, "Si": 13, "Ga": 0, "chalcogens": {"Te": 52, "S": 48}}, "nominal_atomic_percent": {"Si": 13, "Ge": 10, "Sb": 10, "Te": 34.84, "S": 32.16}, "method": "A learned potential (a NEP fitted to r²SCAN-D3) cooled 16 melts of about 400 atoms from 1400 K at 0.5 K/ps in LAMMPS. The melts were cooled under 0.1 GPa, which was then released. The densities and neighbours are the potential's, at 300 K, over the 16 that stayed amorphous. The mean coordination counts an atom's neighbours, which lie within 1.18 times the sum of the covalent radii. The neighbours are counted in the same way. The rest are means over small cells, which the potential quenched faster. r²SCAN-D3 in the DFT code relaxed the atoms without spin, in a cell whose volume the potential had set, and HSE06 was run on the result. A gap lies between a cell's highest filled and lowest empty levels at Γ. The gap without tail states leaves about four orbitals per hundred atoms out of each band. The formation energy is from the elements' crystals, with no correction. The quench is many orders of magnitude faster than any real melt's, and the glass has no hydrogen or pores, so a deposited film may be denser or lighter. This composition may crystallise or unmix when it is really melted. In tests r²SCAN-D3 lowered the potential's resting cells by 20 to 75 meV/atom, so the potential's structures are approximate.", "check_against_measurements": {"summary": "This method's density was compared with 44 bulk chalcogenide glasses. It was 5% low on average and 12% low at worst, and a change between any two was off by 4.4% (root mean square). Between like glasses of one series it did no better than keeping the volume of an atom constant. The error follows the composition, for a reason that is unchecked. Ge–As–Se glasses with at most 25% Ge and at least 60% Se were 6 to 10% too light and GeS₂ 12%, while selenides with 33 to 40% Ge were within 2%, glasses with Ga within about 3%, and tellurides 0 to 5% too light. The number density is the same quantity over the known mean mass, so it has the same errors. No deposited film was compared, and nor was any gap, formation energy or coordination number.", "properties": {"density": {"bar": "met", "least_change_taken_as_resolved": "13%"}, "number density": {"bar": "met", "least_change_taken_as_resolved": "13%"}}}, "density_g_per_cm3": {"mean": 3.937, "standard_error": 0.013}, "atoms_per_nm3": {"mean": 30.448, "standard_error": 0.097}, "mean_coordination": {"mean": 2.681, "standard_error": 0.006}, "formation_energy_ev_per_atom": {"mean": -0.236, "standard_error": 0.003}, "r2scan_gap_ev": {"mean": 0.813, "standard_error": 0.056}, "r2scan_gap_without_tail_states_ev": {"mean": 1.468, "standard_error": 0.032}, "hse06_gap_ev": {"mean": 1.155, "standard_error": 0.071}, "hse06_gap_without_tail_states_ev": {"mean": 1.89, "standard_error": 0.032}, "each_glass_density_g_per_cm3": [3.991, 4.04, 3.92, 3.863, 4.0, 3.837, 3.943, 3.977, 3.926, 3.921, 3.923, 3.928, 3.897, 3.983, 3.922, 3.917], "neighbours": {"Ge": {"Ge": {"number": 0.156, "distance_angstrom": 2.554}, "Sb": {"number": 0.053, "distance_angstrom": 2.769}, "S": {"number": 0.963, "distance_angstrom": 2.279}, "Te": {"number": 2.708, "distance_angstrom": 2.668}}, "Sb": {"Ge": {"number": 0.053, "distance_angstrom": 2.769}, "Sb": {"number": 0.031, "distance_angstrom": 3.027}, "S": {"number": 0.55, "distance_angstrom": 2.492}, "Te": {"number": 2.741, "distance_angstrom": 2.935}}, "Si": {"Si": {"number": 0.05, "distance_angstrom": 2.591}, "S": {"number": 3.785, "distance_angstrom": 2.138}, "Te": {"number": 0.215, "distance_angstrom": 2.524}}, "S": {"Ge": {"number": 0.299, "distance_angstrom": 2.279}, "Sb": {"number": 0.171, "distance_angstrom": 2.492}, "Si": {"number": 1.53, "distance_angstrom": 2.138}, "Te": {"number": 0.001, "distance_angstrom": 2.441}}, "Te": {"Ge": {"number": 0.777, "distance_angstrom": 2.668}, "Sb": {"number": 0.787, "distance_angstrom": 2.935}, "Si": {"number": 0.08, "distance_angstrom": 2.524}, "S": {"number": 0.001, "distance_angstrom": 2.441}, "Te": {"number": 0.608, "distance_angstrom": 2.864}}}, "small_cells": {"asked": 6, "relaxed": 6, "with_hse06": 6, "whose_relaxation_ended_early": 0, "with_crystalline_order": 0}, "run_times": ["a learned potential's quench at 0.5 K/ps in LAMMPS, 4 melts to a run, 4 runs (399 to 401 atoms): 6,942 to 7,009 s each on 4 vCPUs (AMD EPYC).", "a learned potential's quench of 6 small cells in LAMMPS (80 atoms): 204 s on 4 vCPUs (AMD EPYC).", "r²SCAN-D3 relaxation, 6 runs (79 to 81 atoms): 188 to 677 s each on 16 vCPUs (AMD EPYC, Intel Xeon).", "r²SCAN-D3 single point, 6 runs (79 to 81 atoms): 18 to 55 s each on 16 vCPUs (Intel Xeon).", "HSE06 single point, 6 runs (79 to 81 atoms): 104 to 221 s each on 16 vCPUs (AMD EPYC, Intel Xeon)."]}